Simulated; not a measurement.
{"formula": "MnCu6Au2", "space_group": "C2/m", "property": "magnetic ground state among collinear orders", "method": {"name": "r²SCAN", "program": "dft", "known_error": "On metals of V to Ni other than oxides and halides in our tests, it told rightly whether a magnet has a net moment or is an antiferromagnet in 82 of 96, made strong magnets' net moments 14% too large on average, and gave moments to 13 of 22 that have no magnetic order. Its competing phases and elements may have used any of our builds. Put on one zero, their energies agreed within 0.13 meV per atom in nine of ten, but about one magnetic run in fifty ended in another state."}, "notes": ["The moments are spins alone, and a site's is that within a sphere whose radius is about 0.4 of its atom's shortest bond.", "A label such as Cu1 counts that element's sites, in the structure's order.", "The values with spin–orbit coupling rest on a further run, with no atom moved and the spins started along c. All the others leave it out.", "Plain r²SCAN's moments in the antiferromagnetic metals that we tested were about right where the measured ones are large, but 1 to 2 μB too high where those are about 2 μB or less. Plain r²SCAN also gives moments, small or large, to many metals that have no magnetic order."], "caution": "Some of these results are doubtful; see the notes after them.", "structure": {"cell": {"a": 11.308, "b": 3.687, "c": 6.034, "beta": 108.3}, "sites": [["Mn", "2b", 0, 0.5, 0], ["Cu", "4i", 0.1737, 0, 0.9991], ["Cu", "4i", 0.2731, 0, 0.6739], ["Cu", "4i", 0.3795, 0, 0.3208], ["Au", "4i", 0.0593, 0, 0.3318]], "relaxed_in": "r²SCAN", "starting_structure": "a calculated one from the Alexandria database"}, "values": {"magnetic_order": "antiferromagnetic", "kind_of_order_is_decided_in_this_method": true, "net_moment_μB_per_formula_unit": 0.0, "site_moments_μB": {"Mn": [4.04, -4.04], "Cu1": [0.03, -0.03], "Au": [0.05, -0.05]}, "with_spin_orbit": {"sizes_of_spin_moments_μB": {"Mn": 4.03}}, "without_it_on_the_same_k_points": {"sizes_of_spin_moments_μB": {"Mn": 4.04}}, "list_of_orders_from_another_structure_or_filling": [{"order": "the ground state's order (spins opposed in none of the Mn–Mn pairs at 3.63 Å, all at 5.83 Å, half at 6.76 Å and 1/3 at 7.24 Å)", "energy_meV_per_magnetic_atom": -28}, {"order": "spins opposed in none of the Mn–Mn pairs at 3.63 Å, none at 5.83 Å, all at 6.76 Å and 2/3 at 7.24 Å", "energy_meV_per_magnetic_atom": -17.8}, {"order": "spins opposed in half of the Mn–Mn pairs at 3.63 Å, all at 5.83 Å, half at 6.76 Å and all at 7.24 Å", "energy_meV_per_magnetic_atom": -1.6}, {"order": "parallel spins", "energy_meV_per_magnetic_atom": 0}, {"order": "spins opposed in all of the Mn–Mn pairs at 3.63 Å, none at 5.83 Å, none at 6.76 Å and 2/3 at 7.24 Å", "energy_meV_per_magnetic_atom": 26}]}, "ground_state": {"method": "r²SCAN", "program": "dft", "energy_above_hull_meV_per_atom": 40}, "notes_on_the_results": {"notes": ["By their coarse meshes of k-points, the list's energies can be several meV off.", "The runs in the list of orders had another structure, spin state or filling of the orbitals than the ground state, so their energies don't measure the coupling of its spins.", "Spins are parallel out to 3.69 Å, and opposed in all of the Mn–Mn pairs at 5.95 Å and in none at 6.03 Å. The spins form alternating (100) layers, 5.4 Å apart.", "This is the lowest state found from eight collinear starts. The list's distances and energies, per Mn, are from rougher runs with fewer k-points, on the structure to which parallel spins first relaxed. With the two compared states relaxed and with the full k-points, this state lies 14.7 meV per Mn below parallel spins. The list leaves out further states, from +13.2 up.", "Parallel spins gain 597 meV per Mn by a distortion that changes the crystal's symmetry, to which an opposed order led, and the comparison allows for that."]}}